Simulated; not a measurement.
{"material": "amorphous Ga₀.₈Al₀.₂O₁.₅ on monolayer MoTe₂", "family": "amorphous insulators on monolayer channels", "design": {"channel": "MoTe2", "host": "Ga", "guest": "Al", "share": 0.2, "nitrogen": 0}, "what": "one cell of amorphous Ga₀.₈Al₀.₂O₁.₅", "formula": "Al10Ga40O75", "method": "Quenched from the melt with the learned potential PET-MAD, which also gave the vibrations, and relaxed with its cell in r²SCAN (our DFT code). The gap with vibrations is from one snapshot, so its difference from the gap at rest is noisy. A gap is at Γ. It passes over one filled level for every 20 anions, and up to as many empty ones that are spread over fewer than ten atoms. The optical permittivity is from r²SCAN in VASP.", "check_against_measurements": {"summary": "This method failed its check, against 20 barriers for holes by photoemission on MoS₂ and WS₂ of one or more layers. A change of insulator was 1.31 eV off (root mean square), where 0.5 was allowed and predicting no change gives 1.28. The values were 1.0 eV off, and the worst, one each of TiO₂ and ZnO, 2.5 eV. Three changes of channel on silica were 0.95 eV off, against 0.57. Six conduction edges by internal photoemission were from 0.4 eV too low to 1.4 eV too high. These figures are from before hydrogen was tethered to the anions in the melt. The channel's gap, which the barrier for electrons subtracts, is unchecked, as are the density, the permittivity and the bonds.", "properties": {}}, "caveats": ["By our own rule, a cell is partly crystallised if its cations' strongest Bragg peak is over half a perfect crystal's. Glassy ones have 0.15 to 0.4 of it, and some lie between.", "The hybrid's gaps of these glasses can miss those of real films by about 2 eV either way. Silica's is 9.9 eV against a measured 8.9 (Afanas'ev and Stesmans, 2000)."], "quench_ps": 13.8, "partly_crystallised": false, "density_g_cm3": 4.508, "optical_permittivity_zz": 3.231, "gap_ev": {"r2scan": 2.864, "hse06": 4.027, "dielectric_dependent_pbe0": 5.371, "dielectric_dependent_pbe0_with_vibrations": 5.126}, "cations": {"Al": {"anions_around": 4.4, "median_bond_angstrom": 1.793}, "Ga": {"anions_around": 4.425, "median_bond_angstrom": 1.887}}, "largest_force_left_ev_angstrom": 0.041, "structure_from_learned_potential": {"lattice_angstrom": [[11.624, 0.0, 0.0], [0.0, 11.624, 0.0], [0.0, 0.0, 11.624]], "sites_fractional": [["O", 0.0918, 0.6531, 0.7802], ["O", 0.9538, 0.3223, 0.9401], ["O", 0.2552, 0.8214, 0.8077], ["O", 0.4193, 0.1271, 0.3557], ["Ga", 0.5837, 0.7354, 0.8921], ["O", 0.682, 0.3461, 0.9435], ["Ga", 0.397, 0.3823, 0.6877], ["O", 0.2738, 0.2991, 0.7304], ["Al", 0.9653, 0.3709, 0.5652], ["O", 0.99, 0.3099, 0.1955], ["O", 0.2757, 0.7527, 0.4377], ["O", 0.7381, 0.1216, 0.5605], ["Ga", 0.4615, 0.0581, 0.0201], ["O", 0.136, 0.7232, 0.2454], ["Ga", 0.3558, 0.6188, 0.4968], ["O", 0.3334, 0.5893, 0.8697], ["Ga", 0.1728, 0.5997, 0.9044], ["Al", 0.5533, 0.4061, 0.52], ["Ga", 0.755, 0.8022, 0.0946], ["Al", 0.2127, 0.8652, 0.5122], ["Ga", 0.4862, 0.8787, 0.4899], ["Ga", 0.2771, 0.2554, 0.3431], ["Ga", 0.1557, 0.2663, 0.6112], ["Ga", 0.7147, 0.0764, 0.8612], ["O", 0.8601, 0.9608, 0.4999], ["Ga", 0.603, 0.1666, 0.6245], ["Ga", 0.9768, 0.8575, 0.5292], ["O", 0.7661, 0.4541, 0.2561], ["Al", 0.3083, 0.8382, 0.9502], ["O", 0.9769, 0.5792, 0.2857], ["O", 0.9381, 0.7467, 0.418], ["Ga", 0.8381, 0.8473, 0.8277], ["O", 0.5913, 0.323, 0.3999], ["O", 0.2094, 0.5183, 0.1776], ["Ga", 0.3456, 0.7018, 0.7507], ["O", 0.8505, 0.4935, 0.0576], ["Ga", 0.7427, 0.9634, 0.6043], ["Ga", 0.2196, 0.1017, 0.0497], ["O", 0.8575, 0.5261, 0.8489], ["O", 0.5158, 0.2947, 0.6169], ["O", 0.5981, 0.5835, 0.9404], ["O", 0.714, 0.6472, 0.7079], ["Ga", 0.5744, 0.186, 0.3251], ["Ga", 0.9171, 0.2576, 0.7947], ["O", 0.1115, 0.5879, 0.4654], ["O", 0.726, 0.9467, 0.7642], ["O", 0.9047, 0.4492, 0.4525], ["O", 0.2489, 0.9385, 0.2424], ["O", 0.6261, 0.0536, 0.9922], ["O", 0.8069, 0.9526, 0.0883], ["O", 0.4574, 0.7969, 0.9752], ["Ga", 0.4548, 0.5123, 0.9379], ["Ga", 0.6036, 0.7098, 0.623], ["O", 0.6834, 0.4796, 0.5311], ["O", 0.3276, 0.5341, 0.367], ["O", 0.3337, 0.9456, 0.5477], ["O", 0.168, 0.1483, 0.2933], ["O", 0.4459, 0.8913, 0.3402], ["O", 0.4474, 0.2145, 0.9691], ["Ga", 0.2827, 0.7865, 0.2854], ["O", 0.6901, 0.0714, 0.3031], ["Ga", 0.4385, 0.2789, 0.1202], ["Ga", 0.9661, 0.9414, 0.0607], ["Ga", 0.3655, 0.5091, 0.2128], ["O", 0.6342, 0.8566, 0.5584], ["Ga", 0.8257, 0.5364, 0.6915], ["O", 0.4374, 0.4478, 0.0797], ["O", 0.2768, 0.2173, 0.5106], ["Al", 0.859, 0.5603, 0.1915], ["O", 0.9261, 0.8355, 0.699], ["O", 0.607, 0.1637, 0.7825], ["O", 0.8649, 0.3633, 0.6812], ["O", 0.9773, 0.8679, 0.9151], ["O", 0.476, 0.4055, 0.8226], ["O", 0.1005, 0.9321, 0.4374], ["O", 0.1735, 0.2415, 0.9951], ["Ga", 0.7077, 0.0864, 0.1344], ["O", 0.4331, 0.484, 0.5706], ["Ga", 0.0378, 0.2398, 0.3428], ["Ga", 0.0755, 0.8102, 0.7705], ["Ga", 0.9908, 0.2217, 0.0588], ["Ga", 0.163, 0.5117, 0.3365], ["O", 0.822, 0.1939, 0.105], ["O", 0.7334, 0.7811, 0.9307], ["O", 0.9442, 0.5982, 0.6058], ["Al", 0.9714, 0.479, 0.9502], ["Ga", 0.0922, 0.0018, 0.2952], ["O", 0.2196, 0.7322, 0.0146], ["Al", 0.9601, 0.5945, 0.4472], ["O", 0.0052, 0.8925, 0.2072], ["O", 0.0993, 0.4199, 0.6226], ["Al", 0.3869, 0.0091, 0.2533], ["O", 0.3493, 0.1283, 0.1423], ["O", 0.5023, 0.736, 0.753], ["O", 0.058, 0.0721, 0.0661], ["Al", 0.1518, 0.6453, 0.1196], ["Ga", 0.8214, 0.0968, 0.4059], ["O", 0.8112, 0.2593, 0.3648], ["Ga", 0.7542, 0.4037, 0.4112], ["O", 0.3821, 0.6944, 0.1975], ["O", 0.4835, 0.957, 0.1428], ["Ga", 0.1117, 0.5805, 0.6317], ["O", 0.3111, 0.9905, 0.9715], ["O", 0.9578, 0.0976, 0.3225], ["Ga", 0.7325, 0.491, 0.9461], ["O", 0.5776, 0.2091, 0.1688], ["Ga", 0.8291, 0.3101, 0.2108], ["O", 0.8642, 0.7137, 0.1696], ["O", 0.0702, 0.2225, 0.7494], ["O", 0.2724, 0.6247, 0.6358], ["Ga", 0.3738, 0.0949, 0.5137], ["O", 0.631, 0.7374, 0.1537], ["O", 0.5162, 0.0542, 0.559], ["Ga", 0.4918, 0.7964, 0.1429], ["Al", 0.9837, 0.7503, 0.269], ["O", 0.0504, 0.5941, 0.0206], ["O", 0.4841, 0.7127, 0.5189], ["O", 0.1161, 0.452, 0.8781], ["Ga", 0.1639, 0.3052, 0.852], ["O", 0.3755, 0.3411, 0.253], ["O", 0.8589, 0.1257, 0.8502], ["O", 0.0223, 0.2396, 0.5121], ["O", 0.1532, 0.3579, 0.3645], ["O", 0.1153, 0.8196, 0.6152], ["Ga", 0.56, 0.2813, 0.8787]]}, "structure_after_r2scan": {"lattice_angstrom": [[11.189, 0.04, -0.162], [0.04, 11.846, 0.15], [-0.162, 0.15, 11.84]], "sites_fractional": [["O", 0.1017, 0.6483, 0.7753], ["O", 0.9566, 0.3237, 0.9432], ["O", 0.263, 0.8283, 0.7902], ["O", 0.4248, 0.1037, 0.3599], ["Ga", 0.585, 0.743, 0.9011], ["O", 0.6751, 0.3625, 0.9684], ["Ga", 0.4084, 0.3884, 0.6939], ["O", 0.2879, 0.2922, 0.7278], ["Al", 0.9609, 0.3671, 0.567], ["O", 0.9708, 0.3103, 0.2017], ["O", 0.2795, 0.7548, 0.4333], ["O", 0.7461, 0.1293, 0.5571], ["Ga", 0.4591, 0.0571, 0.0123], ["O", 0.1332, 0.7243, 0.2339], ["Ga", 0.339, 0.6033, 0.4933], ["O", 0.3456, 0.6017, 0.8823], ["Ga", 0.18, 0.5977, 0.9034], ["Al", 0.5247, 0.3997, 0.503], ["Ga", 0.7575, 0.7984, 0.091], ["Al", 0.2147, 0.8648, 0.5063], ["Ga", 0.4694, 0.8353, 0.468], ["Ga", 0.2838, 0.2449, 0.3565], ["Ga", 0.1658, 0.2636, 0.6114], ["Ga", 0.7124, 0.082, 0.8579], ["O", 0.8366, 0.9444, 0.5111], ["Ga", 0.6147, 0.2055, 0.6173], ["Ga", 0.9696, 0.8554, 0.5243], ["O", 0.7665, 0.4641, 0.235], ["Al", 0.3038, 0.8496, 0.9364], ["O", 0.9883, 0.5638, 0.2947], ["O", 0.9441, 0.7422, 0.4131], ["Ga", 0.8505, 0.8735, 0.8394], ["O", 0.5413, 0.2586, 0.4609], ["O", 0.2139, 0.5184, 0.1712], ["Ga", 0.3563, 0.7003, 0.7535], ["O", 0.8685, 0.4983, 0.0531], ["Ga", 0.698, 0.9776, 0.6049], ["Ga", 0.2142, 0.1058, 0.0462], ["O", 0.8686, 0.5273, 0.8497], ["O", 0.5633, 0.3515, 0.6441], ["O", 0.6048, 0.5905, 0.9422], ["O", 0.7012, 0.5965, 0.6726], ["Ga", 0.5911, 0.1856, 0.3368], ["Ga", 0.9233, 0.2554, 0.801], ["O", 0.129, 0.5778, 0.4679], ["O", 0.7248, 0.9571, 0.7631], ["O", 0.8871, 0.4559, 0.4633], ["O", 0.2428, 0.9453, 0.2514], ["O", 0.6252, 0.0537, 0.986], ["O", 0.792, 0.9489, 0.113], ["O", 0.458, 0.816, 0.967], ["Ga", 0.4643, 0.51, 0.9507], ["Ga", 0.605, 0.7048, 0.6234], ["O", 0.6132, 0.4913, 0.433], ["O", 0.3318, 0.5458, 0.3505], ["O", 0.3502, 0.9347, 0.5331], ["O", 0.1646, 0.1532, 0.2985], ["O", 0.4485, 0.8669, 0.3179], ["O", 0.4536, 0.2141, 0.9732], ["Ga", 0.2806, 0.7921, 0.2814], ["O", 0.6896, 0.0587, 0.3133], ["Ga", 0.4374, 0.2677, 0.1218], ["Ga", 0.9551, 0.9576, 0.0808], ["Ga", 0.3665, 0.4788, 0.2178], ["O", 0.615, 0.8505, 0.5553], ["Ga", 0.8435, 0.5313, 0.6972], ["O", 0.4421, 0.4367, 0.0867], ["O", 0.284, 0.1985, 0.5153], ["Al", 0.8779, 0.5575, 0.1847], ["O", 0.9434, 0.8468, 0.7191], ["O", 0.6251, 0.1918, 0.7818], ["O", 0.8665, 0.3634, 0.6857], ["O", 0.9662, 0.8886, 0.9485], ["O", 0.4656, 0.408, 0.8378], ["O", 0.0944, 0.9412, 0.4453], ["O", 0.1918, 0.2449, 0.9884], ["Ga", 0.6944, 0.0767, 0.1423], ["O", 0.3867, 0.4518, 0.55], ["Ga", 0.0364, 0.2467, 0.3434], ["Ga", 0.0964, 0.8005, 0.7509], ["Ga", 0.9689, 0.2247, 0.0656], ["Ga", 0.157, 0.511, 0.3245], ["O", 0.8086, 0.1886, 0.1072], ["O", 0.7403, 0.7886, 0.9292], ["O", 0.9534, 0.6003, 0.6044], ["Al", 0.9878, 0.4761, 0.9515], ["Ga", 0.0899, 0.0125, 0.3045], ["O", 0.208, 0.7494, 0.9922], ["Al", 0.9692, 0.5935, 0.4496], ["O", 0.9978, 0.9051, 0.2252], ["O", 0.1016, 0.4148, 0.6218], ["Al", 0.3895, 0.0068, 0.2504], ["O", 0.3468, 0.1253, 0.1429], ["O", 0.5159, 0.7362, 0.7548], ["O", 0.0518, 0.0862, 0.0821], ["Al", 0.1841, 0.6587, 0.1122], ["Ga", 0.8178, 0.0784, 0.419], ["O", 0.7486, 0.2745, 0.3477], ["Ga", 0.7445, 0.4278, 0.3861], ["O", 0.3535, 0.7149, 0.1675], ["O", 0.4907, 0.9639, 0.1407], ["Ga", 0.1216, 0.5704, 0.6353], ["O", 0.3038, 0.9966, 0.9665], ["O", 0.9478, 0.1088, 0.3365], ["Ga", 0.7419, 0.4976, 0.9471], ["O", 0.5816, 0.2045, 0.1802], ["Ga", 0.8, 0.31, 0.2015], ["O", 0.8723, 0.7095, 0.1704], ["O", 0.0761, 0.2232, 0.7494], ["O", 0.2842, 0.6198, 0.6428], ["Ga", 0.4005, 0.0841, 0.5174], ["O", 0.6244, 0.7337, 0.1373], ["O", 0.5333, 0.0689, 0.6077], ["Ga", 0.485, 0.8046, 0.1382], ["Al", 0.9854, 0.7601, 0.2676], ["O", 0.0716, 0.5883, 0.0194], ["O", 0.4805, 0.6858, 0.5206], ["O", 0.1279, 0.4492, 0.8717], ["Ga", 0.1796, 0.3041, 0.8476], ["O", 0.3852, 0.3249, 0.262], ["O", 0.8651, 0.1282, 0.8655], ["O", 0.0221, 0.2457, 0.5092], ["O", 0.1605, 0.3584, 0.3613], ["O", 0.1153, 0.8, 0.5972], ["Ga", 0.5664, 0.2878, 0.886]]}, "run_times": ["r²SCAN and HSE06 on the channel in our DFT code, 2 runs (3 to 12 atoms): 17 to 235 s each on 16 vCPUs (AMD EPYC, Intel Xeon).", "melt, quench and vibrations of the glass with PET-MAD, 6 runs (125 atoms): 2,249 to 2,821 s each on 4 vCPUs (AMD EPYC).", "r²SCAN relaxation of the glass in our DFT code, 6 runs (125 atoms): 115 to 425 s each on 16 vCPUs (AMD EPYC, Intel Xeon).", "levels of the glass in our DFT code, once with HSE06 and twice with dielectric-dependent PBE0, 6 runs (125 atoms): 427 to 849 s each on 16 vCPUs (AMD EPYC, Intel Xeon).", "melt and quench of the film with PET-MAD, 16 runs (187 atoms): 1,332 to 4,235 s each on 4 vCPUs (AMD EPYC, Intel Xeon).", "relaxation of the sheet on the film with PET-MAD and D3, 16 runs (223 atoms): 534 to 2,017 s each on 4 vCPUs (AMD EPYC).", "r²SCAN+rVV10 relaxation of the stack in our DFT code, 16 runs (223 atoms): 117 to 391 s each on 16 vCPUs (AMD EPYC, Intel Xeon)."]}